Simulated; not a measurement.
{"step": "Al(N(CH3)2)3* → Al(N(CH3)2)2* + N(CH3)2*", "covered_by": "I*, 12 in the cell, or 6.6 a nm²", "face": "θ-CuAl₂(001)", "about": "Part of a network of reactions for the thermal atomic layer deposition of CuAl2 on itself. The slab was cut from the crystal at rev-vdW-DF2's lattice (a = 6.044, c = 4.870 Å), and is 7.1 Å thick, with its lowest 55% of atoms held and Al outermost. In rev-vdW-DF2 it had the lowest surface energy of 29 endings of 9 low-index faces that aren't polar, each in its smallest cell, at chemical potentials midway between those of the film's equilibria with its two neighbouring solids. In rev-vdW-DF2's tests of this slab with Cl, CO and an adatom, a finer k-mesh than the energies' moved an energy of adsorption by up to 0.07 eV (5.8%), a wider cell (where the site was the same) by 0.02 eV (1.8%), and more held layers by 0.10 eV (8.0%), where the percentages are of those energies' mean size. The film is taken to be this form of the crystal, though it may grow in another, or be amorphous.", "method": "Plane-wave PAW DFT in our DFT code. rev-vdW-DF2 made the structures and vibrations, from starts that learned potentials proposed, and r²SCAN+rVV10, optB88-vdW and RPBE are single points on those structures. optB88-vdW is close kin to rev-vdW-DF2, so their agreement shows little. RPBE has no dispersion, so it binds large fragments too weakly, to the slab and to each other. A star marks what is adsorbed. Energies are electronic, with no zero-point energy unless they say so. PET-MAD ran with D3 dispersion. The slab is Al80Cu30, with its lowest 60 atoms held, in a cell of 1.83 nm² by 27.5 Å, with a dipole correction. Its k-mesh is 2×2 shifted for structures and 3×3 for energies, which are extrapolated from a Gaussian smearing of 0.2 eV. Each energy had a search for lower electronic states. rev-vdW-DF2's also tested for a magnet, and the other methods have spin only where it found one. In a bond or a structure the slab's atoms are marked (s) and the layer's (l), and z is from the slab's highest atom under the layer alone. Atoms count as bonded within 1.22 times the sum of their covalent radii plus 0.1 Å, and hollows of different stacking aren't told apart. Wavenumbers are with the slab held still, so by the reduced mass the stretch of a bond to one of its atoms is too low, by up to about half where that atom is much the lighter. The layer is held still too, so the stretch of a heavy atom's bond to one of its light atoms can be several times too low. The layer's copies are spectators, and whatever the equation names is added to them. Every structure has that same count, which stay whole on the slab but are arranged anew, and its energy is taken against the layer alone, as its own search arranged it, which needn't be the lowest way. What is added can squeeze the spectators into the rest of a small cell, which can cost more than on a wide face at this coverage. Only a metal atom that is added, bare or in a complex, may bond to spectators, and not if one of its ligands is their like. Any other bond to one counts as another species, and so as another step. Whether such a layer would form, or last at a process's temperature, isn't tested here. Each reactant and product is at its lowest found, in a cell of its own with the whole layer. But Al(N(CH3)2)3* was sought by landing the free molecule, so a lower form may lie behind a barrier. A path may pass through such a form, and the values still count from the given one.", "the_layer_alone_in_rev-vdW-DF2": {"copies_by_their_bonds": {"I to 2 Al": 8, "I to 1 Al": 4}}, "search": "The learned potential PET-MAD began 36 scans and 80 guesses with the bonds half made, tried tops in 64 further arrangements of the spectators, and refined the lowest. DFT tried 1 of its lowest paths, and a lower one may exist. Moves between sites, of the spectators too, are taken to be faster than the step.", "known_errors": ["Against 15 barriers of small molecules on Ru, Rh, Ir and NiAl, derived from measurements (three are those of functionals that match molecular beams, one of them RPBE), the mean absolute error was 0.41 eV (46% of the mean size) in rev-vdW-DF2, 0.50 (55%) in r²SCAN+rVV10, 0.35 (39%) in optB88-vdW and 0.16 (18%) in RPBE. On average rev-vdW-DF2 put the 7 from the gas 0.56 eV (77%) too low, the 5 splittings on the surface 0.29 eV (31%) too low and the 3 recombinations 0.28 eV (22%) too high. In rev-vdW-DF2, 29 differences between them of over 0.2 eV (0.87 on average) were 58% off, and 86% had the right sign. So rev-vdW-DF2 missed our pass mark (0.2 eV and 25%, with differences under 50% off and 85% right in sign). RPBE met it. Trends between faces are barely tested. No measured case had a halogen, a precursor or a large ligand, or was on Mo or a silicide.", "In all 26 whole reactions that were checked against tabulated enthalpies (of metal halides, carbonyls and RuO₄), all four methods put the way from the gaseous precursor to the film too far uphill, by a mean 1.6 to 1.9 eV a molecule (47% to 57% of the mean size). Their spread doesn't show this error, and how it's shared among the steps is unknown.", "That check is of clean faces. Among spectators only two values were checked, water's binding among O on Ru and CO's barrier to burning among O on Rh (with 0.44 of a layer, against the measured 0.5), and the mean absolute error was 0.18 eV (20% of the mean size) in rev-vdW-DF2, 0.33 (37%) in r²SCAN+rVV10, 0.18 (21%) in optB88-vdW and 0.27 (30%) in RPBE. These are too few for a pass.", "A lower arrangement may exist. A fragment that is no step's reactant has seldom had such a start.", "Of 161 random states and tops on covered faces, a search twice as long from another seed found one lower by over 0.1 eV for 29 (18%), by 1.12 eV at most, and only a higher one for 25. It found one for 1 of the 2 that had none.", "In 14 random cases with no spin in the narrower cells, VASP's r²SCAN+rVV10 gave the saddles' heights over their two ends within 0.008 eV of this program's on average (1.0% of their mean size), and 0.04 eV at worst."], "outcome": "On the lowest proposed path DFT couldn't converge this step's saddle, so the barrier is only an estimate, which may be too high or too low. The top is no stationary point: DFT relaxed it with its reacting coordinates held where PET-MAD's path was highest, and with springs on any other bond within the adsorbate that was about to part. Its distances from the slab were held too, as a first relaxation slid away from that point or was otherwise unsound. ", "top_above_the_reactants_eV": {"clean": {"rev-vdW-DF2": 0.87, "r²SCAN+rVV10": 1.09, "optB88-vdW": 0.84, "RPBE": 0.59}}, "top_above_the_free_molecule_eV": {"clean": {"rev-vdW-DF2": -1.82, "r²SCAN+rVV10": -1.83, "optB88-vdW": -1.95, "RPBE": -0.48}}, "in_rev-vdW-DF2": {"apart": {"Al(N(CH3)2)3*": "it lies clear of the slab"}, "at_the_top": {"bonds_to_the_slab_Å": {"H17–Al(s)": [1.76]}, "own_bonds_Å": {"Al1–N6": 1.79, "C2–N6": 1.46, "N6–C7": 1.45, "C11–N15": 1.44, "N15–C16": 1.33, "C16–H17": 1.28, "Al1–N24": 1.77, "C20–N24": 1.45, "N24–C25": 1.45}, "bader_charge_e": 0.18, "bader_charges_e": {"Al1": 2.29, "C2": 0.34, "N6": -1.42, "C7": 0.36, "C11": 0.35, "N15": -1.08, "C16": 0.49, "C20": 0.35, "N24": -1.44, "C25": 0.35}, "work_function_eV": {"the_layer_alone": 4.8, "with_it": 4.5}, "wavenumbers_cm-1": "134i 27i 30 43 50 61 66 70 98 107 116 129 133 153 157 168 183 189 220 232 243 270 285 296 376 384 436 522 580 696 801 910 967 973 989 1045 1056 1063 1076 1077 1082 1121 1123 1146 1163 1175 1259 1272 1279 1351 1381 1396 1399 1413 1417 1420 1422 1422 1425 1427 1430 1432 1448 1451 1468 1470 1653 2800 2851 2857 2857 2865 2869 2889 2894 2896 2900 2905 2912 2968 2982 2987 2995 3001", "to_the_nearest_spectators_Å": ["Al1–I(l) 2.54", "H13–I(l) 3.00", "H19–I(l) 3.11"]}}, "notes": ["Al(N(CH3)2)3* is bound differently on the clean face (Al to 3 Al; N to 1 Al (×2)), so the two faces' values are of unlike states.", "Past the top further bonds part, to give Al(N(CH3)2)2* + CH3NCH2* + H*, so the path doesn't end at the equation's products.", "The two faces' tops are bound in unlike ways, so their difference includes a change of path.", "In RPBE the reactant lies above the free molecule at this structure, so barriers and rates from that state mean little there."], "notes_on_the_results": {"doubts": ["The top, with the layer, moves an atom of the slab by about 0.78 Å, so it doesn't simply lie on the face as that was cut."]}, "run_times": ["a search for a fragment's layers with the learned potential PET-MAD (130 atoms): 3,040 s on 16 vCPUs (AMD EPYC).", "anneals by molecular dynamics, and relaxations with a learned potential, and not DFT (122 atoms): 120 s on one shared H100.", "relaxations with a learned potential, and not DFT (122 atoms): 2 s on one shared H100.", "rev-vdW-DF2 relaxation of a slab in our DFT code, 5 runs (122 atoms): 93 to 1,125 s each on 16 vCPUs (AMD EPYC, Intel Xeon).", "rev-vdW-DF2 single point on a slab in our DFT code, with a search for lower electronic states, 4 runs (122 to 150 atoms): 58 to 377 s each on 16 vCPUs (AMD EPYC).", "a search for a fragment's poses with the learned potential PET-MAD (138 atoms): 2,027 s on 16 vCPUs (AMD EPYC).", "a search for a step's saddles with the learned potential PET-MAD, 2 runs (138 to 150 atoms): 1,009 to 6,489 s each on 16 vCPUs (AMD EPYC, Intel Xeon).", "a search for a fragment's poses among spectators with the learned potential PET-MAD (150 atoms): 1,783 s on 16 vCPUs (Intel Xeon).", "rev-vdW-DF2 search for a saddle and its ends in our DFT code, with the learned potential PET-MAD choosing the steps (150 atoms): 5,056 s on 16 vCPUs (AMD EPYC).", "r²SCAN+rVV10 single point on a slab in our DFT code, with a search for lower electronic states, 2 runs (122 to 150 atoms): 199 to 582 s each on 16 vCPUs (AMD EPYC, Intel Xeon).", "optB88-vdW single point on a slab in our DFT code, with a search for lower electronic states, 2 runs (122 to 150 atoms): 71 to 98 s each on 16 vCPUs (AMD EPYC).", "RPBE single point on a slab in our DFT code, with a search for lower electronic states, 2 runs (122 to 150 atoms): 63 to 91 s each on 16 vCPUs (AMD EPYC, Intel Xeon).", "rev-vdW-DF2 relaxation of a held top in our DFT code, with the learned potential PET-MAD choosing the steps (150 atoms): 594 s on 16 vCPUs (Intel Xeon).", "rev-vdW-DF2 force constants of an adsorbate by finite differences in our DFT code, 5 runs (150 atoms): 1,085 to 3,367 s each on 16 vCPUs (AMD EPYC, Intel Xeon)."]}